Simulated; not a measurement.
{"formula": "Li2W2O7", "space_group": "P-1", "property": "orbital make-up of the electronic states", "method": {"name": "r²SCAN, with Löwdin's projections of the states", "program": "our DFT code", "known_error": "In our tests on 61 crystals, our DFT code and VASP agreed within 0.05 eV on a centre and 1 point on a share nine times in ten, but another choice of orbitals often changes a share by 10 to 60% of itself, and typically moves a centre by 0.1 eV, or by 0.3 for an early metal's d and 0.7 for a metal's p."}, "notes": ["Our DFT code projects the states on free atoms' orbitals, made orthogonal by Löwdin's method, and our own script averages over energy, so counts and shares are approximate.", "A shell's centre is the mean energy of the middle 80% of its filled states, over all its element's atoms, and its marks are the means around their 10% and 90% points. Its count includes its share of the bonds, so a formally empty shell has one too.", "What a shell has below the lowest energy that is counted, as in the 2s bands of N, O and F, is left out, so its count can be short.", "Energies are from the valence-band top, and states are counted down to −12 eV. A shell may have gaps between its marks, so its centre is a mean and needn't be a level. Weight in a distant band can pull a mark far out, and the centre too.", "The shares of the highest filled and the lowest empty state are means over any states that are degenerate with them. Those within 0.3 eV can differ, since a flatter band nearby can outweigh that state.", "The rest of the states lies in shells that aren't named, such as most elements' outer s, or in no orbital, as between the atoms. Most metals' empty p shells aren't projected on, so their neighbours' counts and shares take in part of that weight.", "These states are calculated without spin–orbit coupling, which would split W 5d.", "The remaining notes are on the crystal's structure and ground state.", "In a wide-gap oxide of Ti, V, Nb, Ta, Mo or W, the gap in r²SCAN is typically 0 to 15% below the measured edge of absorption, by our tests."], "caution": "The crystal's structure or ground state is in some doubt; see the notes after the results.", "values": {"filled_shells": {"W 5d": {"electrons_per_atom": 3.1, "centre_eV": -3.76, "lower_mark_eV": -5.3, "upper_mark_eV": -2.1}, "O 2p": {"electrons_per_atom": 4.9, "centre_eV": -2.11, "lower_mark_eV": -4.7, "upper_mark_eV": -0.4}}, "shares_within_0.3_eV_of_the_valence_band_top_percent": {"O 2p": 98, "W 5d": 1, "the rest": 1}, "shares_within_0.3_eV_of_the_conduction_band_bottom_percent": {"W 5d": 68, "O 2p": 28, "the rest": 4}, "shares_of_the_highest_filled_state_percent": {"O 2p": 97, "W 5d": 1, "the rest": 1}, "shares_of_the_lowest_empty_state_percent": {"W 5d": 70, "O 2p": 28, "the rest": 3}}, "structure": {"cell": {"a": 5.06, "b": 7.049, "c": 8.33, "alpha": 69.66, "beta": 77.44, "gamma": 84.82}, "sites": [["Li", "2i", 0.3093, 0.2394, 0.4046], ["Li", "2i", 0.1409, 0.5024, 0.7666], ["W", "2i", 0.1873, 0.9507, 0.8354], ["W", "2i", 0.3017, 0.7466, 0.3221], ["O", "2i", 0.0497, 0.1063, 0.6323], ["O", "2i", 0.0799, 0.7118, 0.8679], ["O", "2i", 0.1801, 0.9144, 0.0749], ["O", "2i", 0.1789, 0.5217, 0.3201], ["O", "2i", 0.3553, 0.6868, 0.5362], ["O", "2i", 0.3529, 0.2522, 0.7999], ["O", "2i", 0.4607, 0.0623, 0.266]], "relaxed_in": "r²SCAN", "starting_structure": "a calculated one from the Materials Project"}, "ground_state": {"method": "r²SCAN", "program": "our DFT code", "energy_above_hull_meV_per_atom": 0, "magnetic_order": "none"}, "notes_on_the_results": {"notes": ["The remaining notes are on the crystal's structure and ground state.", "The crystal's relaxation moved far from the starting structure."]}, "run_times": {"this_property": ["Our DFT code, r²SCAN single point with density of states (22 atoms, 80 k-points, 792-point k-mesh for the density of states): 59 s on 16 vCPUs (AMD EPYC)."]}}